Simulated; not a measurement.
{"formula": "CaInAs", "space_group": "P4/nmm", "property": "optical response and colour of a metal", "method": {"name": "r²SCAN+rVV10", "program": "dft", "known_error": "In our tests on 21 metals, its reflectance near 633 nm missed the measured one by 4 percentage points in the median, but by 19 to 28 in copper, TiN and AuAl₂, and in an earlier test by 38 in VN."}, "notes": ["The spectrum is that of independent particles, without local fields or spin–orbit coupling. The free electrons' damping isn't calculated, but taken as 0.1 eV. The transitions between bands are smeared by 0.1 eV, and their lifetimes, which would smooth peaks and dips, are left out.", "A reflectance is a flat surface's at normal incidence, and the colour is that of its mirror reflection in daylight. They and ε are means over polarisations. The film is free-standing and has that mean ε, and the sunlight is AM1.5G. The sphere is far smaller than the wavelength, and a value for a range is a mean over photon energy. The dip is the lowest clear local minimum from 390 to 750 nm, and its place is only rough.", "The lowest plasmon is taken as the first energy at which ε₁ rises through zero with an ε₂ under 2, or under 5 if that zero is sharp. The strongest peak of energy loss can lie far higher. Over 8 eV ε₁ often grazes zero, so the plasmon can be many eV wide, and another zero could have counted. Its energy hasn't been tested against measurement."], "values": {"unscreened_plasma_energy_of_free_electrons_eV": 3.56, "least_unscreened_plasma_energy_over_polarisations_eV": 2.37, "polarisation_of_plasmon_and_onset": "across c", "lowest_plasmon_eV": 12.85, "interband_onset_eV": null, "reflectance_percent": {"450 nm": 33, "550 nm": 37, "633 nm": 37, "650 nm": 36}, "permittivity_at_633_nm": {"ε1": 4.6, "ε2": 8.8}, "dip_in_reflectance": {"wavelength_nm": 400, "reflectance_percent": 31}, "interband_ε2": {"0.5 eV": 7.5, "0.75 eV": 11, "1 eV": 12, "1.25 eV": 11, "1.5 eV": 10, "2 eV": 8.7, "3 eV": 7.6, "5 eV": 7.9}, "colour_CIELAB": {"L*": 67, "a*": -1, "b*": 4, "C*": 4}, "sunlight_absorbed_by_an_opaque_piece_percent": 58, "daylight_through_a_10_nm_film_percent": 44, "width_of_hyperbolic_range_eV": 0.0, "absorption_of_a_small_sphere_in_water_um2_per_um3": {"400 to 700 nm": 18, "700 to 1350 nm": 9.8}, "mean_interband_ε2_from_800_to_2500_nm": 11}, "structure": {"origin_choice": 2, "cell": {"a": 4.184, "c": 9.183}, "sites": [["Ca", "2c", 0.25, 0.25, 0.1583], ["In", "2c", 0.25, 0.25, 0.5586], ["As", "2c", 0.25, 0.25, 0.8356]], "relaxed_in": "r²SCAN+rVV10", "starting_structure": "a calculated one from the Alexandria database"}, "ground_state": {"method": "r²SCAN+rVV10", "program": "dft", "energy_above_hull_meV_per_atom": 57, "magnetic_order": "none"}, "notes_on_the_results": {"notes": ["The free electrons' plasma energy is 3.56 eV (4.0 across c and 2.4 along c). The plasmon is given for light polarised across c, where the crystal conducts best. That polarisation's ε₁ first rises through zero at 1.21 eV, but with an ε₂ of 11 that is too damped to count as a plasmon. The lowest zero that is sharp, or has little loss, is the plasmon at 12.85 eV.", "Up to 8 eV, the mean ε₂ of the transitions between bands has local peaks of 12 at 1.0 eV and 13 at 4.0 eV. For light polarised across c, the ε₂ of the transitions between bands is already over 1 at 0.3 eV, the lowest energy that is looked at, so no onset is given. A clear window, in which it stays under 1 just above the plasmon, is looked for only where the plasmon lies under 5 eV.", "At 633 nm, depending on the polarisation, it reflects 38% across c and 33% along c, a contrast of 5 points.", "The absorption of a small sphere of it in water has no strong, clear peak between 0.5 and 5 eV, but rises to 53 μm² per μm³ by 5 eV. The sphere's plasmon needs ε₁ near −3.5 and a small ε₂.", "From 4.10 eV to 5.42 eV, ε₁ is negative for one polarisation and positive for another, and that is the widest of several such stretches. But to count as hyperbolic it has to be larger in size than ε₂ in both, and no such range is 0.05 eV wide. Within that stretch it comes nearest at 4.60 eV, where ε is 1.0 + 6.8i across c and −7.5 + 15i along c."]}, "run_times": {"this_property": ["r²SCAN+rVV10 single point with independent-particle optics (6 atoms, 384 k-points, 192-point k-mesh for the optics, 95 bands, k·p interpolation between the k-points): 54 s on 4 vCPUs (AMD EPYC)."]}}